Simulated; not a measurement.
{"formula": "Sr3In2F12", "space_group": "P4/mbm", "property": "band gap under pressure", "method": {"name": "r²SCAN, from cells of slightly less and more volume with the shape and atoms relaxed, at 0 K", "program": "dft", "known_error": "In our tests of r²SCAN on nine mostly stiff crystals without moments, the gap's dE/d ln V was on average 1.0 eV from the measured one and its dE/dP 7 meV per GPa, though a soft crystal's error per GPa can be many times that."}, "notes": ["The remaining notes are on the crystal's structure and ground state.", "The gap of a halide in r²SCAN is typically 25 to 35% too narrow, by our tests."], "values": {"gap_slope_with_pressure_meV_per_GPa": 58.6, "gap_slope_with_log_volume_eV": -4.3, "least_direct_gap_slope_with_log_volume_eV": -4.52, "hydrostatic_bulk_modulus_GPa": 73.4}, "structure": {"cell": {"a": 9.121, "c": 5.453}, "sites": [["Sr", "2a", 0, 0, 0], ["Sr", "4h", 0.1786, 0.6786, 0.5], ["In", "4g", 0.3647, 0.8647, 0], ["F", "4f", 0, 0.5, 0.2384], ["F", "4g", 0.1949, 0.6949, 0], ["F", "16l", 0.0587, 0.2162, 0.264]], "relaxed_in": "r²SCAN", "starting_structure": "a calculated one from the Open Quantum Materials Database"}, "ground_state": {"method": "r²SCAN", "program": "dft", "energy_above_hull_meV_per_atom": 16, "band_gap_eV": 5.72, "magnetic_order": "none"}, "notes_on_the_results": {"notes": ["With 2% less and more volume (steps of 0.02 in ln V), and the shape and atoms relaxed, the pressure changes by +1.54 and −1.39 GPa, which is a bulk modulus of 73.4 GPa. Each 1% of volume changes a by 0.39% and c by 0.23%.", "The r²SCAN gap changes by +87 meV when squeezed and by −85 meV when stretched, so dE/d ln V is −4.30 eV and dE/dP is 58.6 meV per GPa.", "The least direct gap changes by +92 meV when squeezed and by −88 meV when stretched, so its dE/d ln V is −4.52 eV and its dE/dP is 61.5 meV per GPa."]}, "run_times": {"this_property": ["r²SCAN relaxation in a fixed cell, 5 runs (34 atoms, 80 k-points): from 12 s (1 step) to 25 s (5 steps) on 16 vCPUs (AMD EPYC), summing to 1.7 min.", "r²SCAN single point with band energies, 3 runs (34 atoms, 24 k-points, bands at 32 k-points): 13 to 18 s each on 16 vCPUs (AMD EPYC), summing to 47 s.", "Together these used 39 vCPU-minutes."]}}